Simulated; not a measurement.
{"material": "amorphous Sr₅₂Si₃₆Ta₁₂ oxynitride with 15% N", "family": "silicate, aluminate and oxynitride glasses", "design": {"Al": 0, "Mg": 0, "Sr": 52, "La": 0, "Y": 0, "Sc": 0, "Ta": 12, "Ti": 0, "nitrogen": 15}, "nominal_atomic_percent": {"Sr": 21.38, "Si": 14.8, "Ta": 4.93, "O": 50.06, "N": 8.83}, "method": "A learned potential (a NEP fitted to r²SCAN) cooled 16 melts of about 402 atoms from 3593 K at 7 K/ps in LAMMPS. Anions were kept from pairing in the melts, and any percentage of N in the name is of the anions. The densities and neighbours are the potential's, at 300 K, over the 16 that stayed amorphous. The mean coordination counts the anions around a cation, which lie within 2.1 Å of Si, 3.3 Å of Sr and 2.6 Å of Ta, or 0.1 Å more for nitrogen. The neighbours are counted in the same way. The rest are means over small cells, which the potential quenched faster. r²SCAN in the DFT code relaxed the atoms without spin, in a cell whose volume the potential had set, and HSE06 was run on the result. A gap lies between a cell's highest filled and lowest empty levels at Γ, so tail and defect states count. The formation energy is from the elements' crystals and O₂ and N₂ molecules, with no correction. The quench is many orders of magnitude faster than any real melt's, and the glass has no hydrogen or pores, so a deposited film may be denser or lighter. This composition may crystallise, unmix or lose nitrogen when it is really melted.", "check_against_measurements": {"summary": "This method's density was compared with 56 measurements on bulk silicate, aluminate and oxynitride glasses, of which 23 were new after the potential's last refit. It was 4% low on average and 11% low at worst, in the only glass with Ta, and a change between two glasses was off by 3.7% (root mean square). Only one glass had Ti, and every one with nitrogen also had Mg, Sr, Sc, Y or La. The number density is the same quantity over the known mean mass, so it has the same errors. No deposited film was compared, and nor was any gap, formation energy or coordination number.", "properties": {"density": {"bar": "met", "least_change_taken_as_resolved": "8%"}, "number density": {"bar": "met", "least_change_taken_as_resolved": "8%"}}}, "density_g_per_cm3": {"mean": 4.399, "standard_error": 0.014}, "atoms_per_nm3": {"mean": 64.545, "standard_error": 0.183}, "mean_coordination": {"mean": 5.634, "standard_error": 0.014}, "formation_energy_ev_per_atom": {"mean": -2.857, "standard_error": 0.014}, "r2scan_gap_ev": {"mean": 3.398, "standard_error": 0.082}, "hse06_gap_ev": {"mean": 4.279, "standard_error": 0.075}, "each_glass_density_g_per_cm3": [4.455, 4.434, 4.392, 4.371, 4.295, 4.431, 4.362, 4.51, 4.402, 4.329, 4.451, 4.379, 4.466, 4.347, 4.36, 4.395], "neighbours": {"Si": {"O": {"number": 3.155, "distance_angstrom": 1.65}, "N": {"number": 0.845, "distance_angstrom": 1.711}}, "Sr": {"O": {"number": 6.033, "distance_angstrom": 2.654}, "N": {"number": 0.842, "distance_angstrom": 2.844}}, "Ta": {"O": {"number": 3.785, "distance_angstrom": 2.008}, "N": {"number": 1.377, "distance_angstrom": 1.983}}}, "small_cells": {"asked": 6, "relaxed": 6, "with_hse06": 6, "whose_relaxation_ended_early": 0, "with_crystalline_order": 0}, "run_times": ["a learned potential's quench at 7 K/ps in LAMMPS, 4 melts to a run, 4 runs (398 to 404 atoms): 4,864 to 5,035 s each on 4 vCPUs (AMD EPYC).", "a learned potential's quench of 6 small cells in LAMMPS (80 atoms): 315 s on 4 vCPUs (AMD EPYC).", "r²SCAN relaxation, 6 runs (77 to 81 atoms): 35 to 94 s each on 16 vCPUs (AMD EPYC, Intel Xeon).", "r²SCAN single point, 6 runs (77 to 81 atoms): 10 to 16 s each on 16 vCPUs (AMD EPYC, Intel Xeon).", "HSE06 single point, 6 runs (77 to 81 atoms): 17 to 32 s each on 16 vCPUs (AMD EPYC, Intel Xeon)."]}